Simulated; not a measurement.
{"material": "amorphous La₂Si₂O₇", "defect": "Ca in place of La", "method": "These results are calculated by density functional theory, in the hybrid HSE06 unless a key names another functional. The film is modelled by 6 periodic cells, with no surface, which were chosen from 8 for a low energy, a wide gap and few dangling bonds. First the learned potential PET-MAD-S 1.6 quenched them from the melt at about 70 K/ps, with springs to keep hot anions from pairing. r²SCAN then aged each by keeping whichever of over 100 local disturbances lowered it, and r²SCAN+rVV10 relaxed it to zero stress. Plain r²SCAN then relaxed its atoms once more. Each site is a random La atom of a cell. The film only relaxes about the defect, and isn't melted or annealed with it, so an impurity that was there during growth may be bonded otherwise. Our plane-wave PAW DFT code relaxed each charge at fixed volume and spin, first in r²SCAN (500 eV) from distorted starts and from the neighbouring charges' structures, and then in HSE06 (450 eV) from the best of those, at Γ. Spin–orbit coupling and zero-point motion are left out. Charged cells have Kumagai and Oba's correction, and vertical levels that of Gake et al., both in our own code, with the film's dielectric constants from perturbation theory in r²SCAN, at Γ in one to three of its cells.", "known_error": "In our tests, mostly on vacancies, H and main-group guests in oxides and nitrides, a site's thermodynamic level in HSE06 moved by 0.05 eV in VASP at the same structures (root mean square), by 0.2 in a cell four times as large, and by 0.2 with 60% more starts, which moved a mean of six sites by 0.1. Most hardly moved, and a few by 1 eV or more. Those starts moved HSE06's vertical levels by 0.4 eV, and formation energies in both HSE06 and r²SCAN by 0.2, apart from two sites in Si₃N₄. Where we compared them, HSE06's gaps of such cells lay from about 1.5 eV under measured ones (SiO₂ and AlN) to about 1 over (Nb₂O₅), so whether a level near an edge is in a real film's gap isn't settled.", "check_against_measurements": "In HSE06, eleven vertical levels in amorphous oxides were 0.9 eV from measured absorption, photoemission and detrapping energies (root mean square), which misses our bar of 0.6, though an absorption also has the attraction that these leave out. The error in a change was 1.2 eV, against 2.1 for predicting none. HSE06's thermodynamic levels in two silicate glasses failed against redox potentials in melts: under 80% of pairs were in order, and changes were worse than predicting none. A melt compensates each charge and these cells don't, and the errors follow the defect's charge, by about 1 eV for each unit.", "definitions": "A level is the Fermi level at which two relaxed charges are equal in energy, whatever barrier lies between them. A vertical level keeps the atoms of its first charge, and has no attraction between electron and hole. Each method's edges are its own highest filled and lowest empty levels of the same cell with nothing added. They can be tail states, and they and the film's own traps can lie on the miscoordinated atoms that a fast quench leaves. U is the level at which a charge gains an electron less that at which it loses one. It is given only at sites where every carrier is on or beside the defect, and the spin on the Ca changes in both steps with no bond between anions made or broken, so its mean needn't be the difference of the mean levels. A carrier counts as spread if under about half of it lies in a sphere of 15 atoms' volume. So small a cell can't hold a shallow, hydrogen-like state. A state with no unpaired electron is spin-restricted. Each method has its own state of each charge, which is the lowest that it found, except that one with a spread carrier has to be 0.7 eV lower to count, and one with a carrier trapped elsewhere 0.5 eV. Charges that weren't tried can be lower, as the film itself can trap further carriers. A bond is any contact within 0.45 Å of the covalent radii's sum that no third atom bridges at over 80°. Formation energies have the Fermi level at the method's own valence edge, and exchange atoms with fcc Ca and double hcp La. They leave out what the glass itself gained, where undoing the defect shows a gain. If the Ca held all the change, its formal valence would be the charge plus 3. An atom's spin or share is that in its Voronoi cell.", "charges_tried": ["0", "−1"], "site": "6 of 6", "place_angstrom": [5.47, 8.17, 4.59], "bonds_of_the_La_that_was_there_in_r2scan": "O at 2.23, O at 2.40, O at 2.45, O at 2.46, O at 2.47, O at 2.72, O at 3.15 Å", "the_host_cells_atoms_by_number_of_bonds_in_r2scan": {"La": {"6": 3, "7": 9, "8": 8}, "O": {"2": 5, "3": 45, "4": 20}, "Si": {"4": 20}}, "structure_before_relaxing_made_from_the_r2scan_host": {"lattice_angstrom": [[11.977, -0.311, 0.285], [-0.309, 11.547, -0.32], [0.277, -0.315, 11.584]], "positions_angstrom": {"La1": [6.48, 7.74, 9.42], "La2": [6.66, 2.02, 5.07], "La3": [6.73, 9.96, 1.28], "La4": [9.79, 0.38, -0.18], "La5": [0.75, 9.2, 0.28], "La6": [9.28, 1.43, 8.03], "La7": [9.36, 7.27, 3.29], "La8": [0.95, -0.21, 9.03], "La9": [10.35, 4.17, 1.32], "La10": [0.18, 10.12, 3.99], "La11": [3.38, 5.8, 7.99], "La12": [4.55, 1.27, 8.06], "La13": [1.19, 6.81, 2.99], "La14": [9.71, 8.81, 7.21], "La15": [10.14, 1.26, 3.69], "La16": [2.3, 3.26, 2.92], "La17": [10.43, 4.46, 5.61], "La18": [10.85, 5.68, 9.47], "La19": [4.13, 1.22, 0.53], "O20": [10.9, 0.72, 9.35], "O21": [4.3, 6.11, 5.93], "O22": [7.11, 6.42, 4.7], "O23": [6.88, 0.84, 7.22], "O24": [5.88, 3.31, 6.88], "O25": [1.76, 9.28, 9.64], "O26": [8.2, 0.31, 10.0], "O27": [4.76, 9.42, 2.6], "O28": [12.27, -0.19, 2.82], "O29": [6.24, 9.87, 10.7], "O30": [9.47, 3.77, 10.65], "O31": [1.03, 2.46, 6.84], "O32": [11.06, 7.54, 11.03], "O33": [10.6, 5.21, 3.43], "O34": [10.61, 9.65, 9.42], "O35": [6.36, 10.16, 8.28], "O36": [7.37, 7.7, 7.06], "O37": [9.0, 10.79, 2.36], "O38": [4.6, 4.47, 3.8], "O39": [3.07, 10.6, 7.9], "O40": [2.05, 1.42, 4.75], "O41": [12.03, 2.73, 4.66], "O42": [4.12, 8.09, 8.87], "O43": [1.0, 4.77, 1.53], "O44": [1.9, 1.77, 1.2], "O45": [6.54, 0.85, 1.4], "O46": [1.96, 8.95, 2.43], "O47": [4.11, 1.54, 3.18], "O48": [1.06, 5.03, 7.97], "O49": [8.48, 10.72, 6.93], "O50": [2.17, 5.01, 4.57], "O51": [11.52, 7.1, 7.72], "O52": [6.55, 3.22, 2.64], "O53": [7.26, 5.24, 10.86], "O54": [7.47, 9.0, 3.43], "O55": [11.27, 1.8, 1.48], "O56": [9.02, 2.71, 5.3], "O57": [3.42, 3.42, 8.47], "O58": [4.2, 3.59, 1.38], "O59": [4.5, 0.99, 5.71], "O60": [8.79, 9.69, -0.13], "O61": [8.8, 2.25, 1.72], "O62": [9.44, 6.7, 5.76], "O63": [9.03, 7.57, 9.39], "O64": [5.59, 0.6, 10.04], "O65": [7.43, 3.43, 8.99], "O66": [1.95, 6.67, 11.94], "O67": [12.51, -0.58, 11.76], "O68": [2.17, 8.09, 7.31], "O69": [0.2, 9.83, 6.65], "O70": [2.98, 1.52, 10.12], "O71": [0.68, 7.87, 5.06], "O72": [5.75, 5.52, 8.5], "O73": [10.85, 3.44, 7.93], "O74": [9.69, 9.52, 4.64], "O75": [3.6, 6.93, 3.56], "O76": [2.86, 10.77, 3.8], "O77": [0.92, 2.81, 9.33], "O78": [5.92, 5.64, 1.75], "O79": [5.99, 10.03, 5.71], "O80": [2.6, 4.29, 10.76], "O81": [3.07, 10.71, 0.98], "O82": [12.04, 4.78, 11.23], "O83": [7.89, 5.05, 6.98], "O84": [8.52, 6.01, 1.39], "O85": [11.41, 8.09, 2.69], "O86": [8.15, 0.09, 4.7], "O87": [11.52, 0.4, 5.7], "O88": [6.63, 7.78, 0.38], "O89": [7.19, 2.75, 11.6], "Si90": [0.62, 1.9, 5.38], "Si91": [2.9, 9.1, 8.48], "Si92": [7.22, 2.29, 1.43], "Si93": [6.64, 4.35, 7.83], "Si94": [7.87, 3.77, 10.53], "Si95": [0.68, 8.25, 6.63], "Si96": [6.78, -0.47, 9.98], "Si97": [7.84, 6.48, 6.12], "Si98": [3.25, 9.93, 2.38], "Si99": [8.46, 10.24, 3.81], "Si100": [5.3, 4.27, 2.32], "Si101": [7.05, 6.28, 0.76], "Si102": [0.5, 1.01, 1.19], "Si103": [1.53, 5.15, 11.66], "Si104": [9.93, 8.52, 10.4], "Si105": [0.46, 3.54, 7.94], "Si106": [3.66, 5.65, 4.53], "Si107": [6.85, 10.77, 6.81], "Si108": [3.55, 0.76, 4.46], "Si109": [2.51, 3.01, 9.75], "Ca110": [5.47, 8.17, 4.59]}}, "gap_in_hse06_ev": 5.77, "gap_in_r2scan_ev": 4.46, "levels": [{"charges": "0/−1", "above_valence_edge_in_hse06_ev": 1.51, "below_conduction_edge_in_hse06_ev": 4.25, "above_valence_edge_in_r2scan_ev": 0.71, "notes_on_hse06": ["Here the spin changes on the atoms beside the Ca, and hardly on the Ca itself."]}], "vertical_levels": [{"from_charge": "0", "to_charge": "−1", "above_valence_edge_in_hse06_ev": 3.77, "below_conduction_edge_in_hse06_ev": 2.0}], "states_in_hse06": [{"charge": "0", "unpaired_electrons": 1, "carriers": "on or beside the defect", "lowest_of_the_charges_tried_at_fermi_levels": "below 1.51 eV", "formation_energy_in_r2scan_ev": 3.6, "bonds_of_the_added_Ca": "O at 2.30, O at 2.31, O at 2.33, O at 2.34, O at 2.37, O at 2.79 Å", "atoms_with_most_spin": [{"atom": "O79", "spin": 0.83, "from_the_added_atom_angstrom": 2.4, "bonds": "Si at 1.68, Ca at 2.37 Å"}, {"atom": "O86", "spin": 0.14, "from_the_added_atom_angstrom": 3.6, "bonds": "Si at 1.65, Si at 1.83, La at 2.70 Å"}], "other_minima": [{"uncorrected_energy_over_this_in_hse06_ev": 0.69, "unpaired_electrons": 1}], "unpaired_electrons_tried_in_either_method": [1], "starts": {"HSE06": 3, "r²SCAN": 9}, "largest_force_ev_per_angstrom": 0.035, "relaxed_positions_of_atoms_that_moved_over_0.15_angstrom": {"La17": [10.26, 4.35, 5.59], "O28": [12.14, -0.32, 2.76], "O29": [6.38, 9.83, 10.61], "O33": [10.4, 5.05, 3.43], "O35": [6.46, 10.19, 8.16], "O36": [7.51, 7.62, 7.19], "O37": [8.55, 11.07, 2.65], "O40": [2.11, 1.58, 4.72], "O44": [1.92, 1.66, 1.33], "O54": [7.44, 8.85, 3.31], "O56": [8.93, 2.48, 5.24], "O60": [8.91, 9.71, 0.06], "O76": [2.74, 10.85, 3.75], "O79": [5.97, 9.72, 5.89], "O86": [7.63, -0.44, 5.18], "O87": [11.62, 0.38, 5.59], "Si99": [8.25, 10.11, 3.93], "Si107": [6.99, 10.82, 6.64], "Ca110": [5.49, 8.03, 4.3]}}, {"charge": "−1", "unpaired_electrons": 0, "lowest_of_the_charges_tried_at_fermi_levels": "above 1.51 eV", "formation_energy_in_r2scan_ev": 4.31, "correction_included_in_hse06_ev": 0.27, "bonds_of_the_added_Ca": "O at 2.17, O at 2.33, O at 2.34, O at 2.35, O at 2.36 Å", "unpaired_electrons_tried_in_either_method": [0], "starts": {"HSE06": 1, "r²SCAN": 7}, "largest_force_ev_per_angstrom": 0.017, "relaxed_positions_of_atoms_that_moved_over_0.15_angstrom": {"O21": [4.27, 5.93, 6.01], "O27": [4.75, 9.57, 2.54], "O33": [10.44, 5.11, 3.44], "O36": [7.48, 7.64, 7.21], "O54": [7.52, 8.99, 3.29], "O79": [6.14, 9.87, 5.67], "Ca110": [5.54, 8.26, 4.33]}}]}